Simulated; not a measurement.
{"formula": "KCuCo3O8", "space_group": "C2/m", "property": "band gap", "method": {"name": "HSE06, without phonons or spin–orbit coupling", "program": "dft", "known_error": "In our tests on 44 magnetic insulators of 3d metals, HSE06 missed the measured gap, mostly an edge of absorption, by 0.7 eV on average, and was usually too wide."}, "notes": ["The least direct gap is taken within one spin.", "HSE06's band edges were sought on its k-mesh, at points where the ground state's bands lie at or near their edges, and where its own levels pointed to a narrower gap. So a place that symmetry doesn't fix is usually taken from those bands, and is only rough.", "Coordinates of k are in the reciprocal axes of the conventional cell.", "The remaining notes are on the crystal's structure and ground state.", "r²SCAN binds monovalent Cu in oxides too weakly against divalent Cu and the metal, by about 0.1 eV for each Cu atom in our test against measurement. So it makes Cu₂O unstable against CuO and Cu, though the real one is stable.", "r²SCAN+U can choose the wrong magnetic order, or give one to a crystal that really has none."], "caution": "The crystal's structure or ground state is in some doubt; see the notes after the results.", "structure": {"cell": {"a": 9.799, "b": 5.65, "c": 7.212, "beta": 117}, "sites": [["K", "2a", 0, 0, 0], ["Cu", "2c", 0, 0, 0.5], ["Co", "2d", 0, 0.5, 0.5], ["Co", "4f", 0.25, 0.25, 0.5], ["O", "4i", 0.223, 0, 0.6468], ["O", "4i", 0.2827, 0, 0.3482], ["O", "8j", 0.0377, 0.2603, 0.3522]], "relaxed_in": "r²SCAN+U (U = 2.3 eV on Co)", "starting_structure": "a calculated one, made by putting other elements into a structure from the Materials Project or the Crystallography Open Database and relaxing it with the learned potential PET-OMat"}, "values": {"band_gap_eV": 2.26, "gap_type": "indirect", "valence_top_at": "zone-boundary point k = (0.5, 0.5, −0.5)", "conduction_bottom_at": "near k = (1, 0.35, −0.4)", "least_direct_gap_eV": 2.33, "least_direct_gap_at": "zone-boundary point k = (0.5, 0.5, −0.5)", "sizes_of_the_largest_moments_within_atomic_spheres_μB": {"Cu": 1.07, "Co": 1.03, "O": 0.17}}, "ground_state": {"method": "r²SCAN+U", "program": "dft", "energy_above_hull_meV_per_atom": 68, "band_gap_eV": 0.85, "magnetic_order": "ferrimagnetic", "kind_of_order_is_decided_in_this_method": false}, "notes_on_the_results": {"notes": ["Both edges belong to the minority spin.", "The remaining notes are on the crystal's structure and ground state.", "One compound that might be among its lowest competing phases, Cu₅Co₁₉O₃₂ (structure by analogy, space group R3m, with 56 atoms in its primitive cell), went uncalculated, so the energy above the hull may be too low.", "The magnetic order is undecided, since the lowest states are too close to rank with confidence."]}, "run_times": {"this_property": ["HSE06 single point with band energies (13 atoms, 45 k-points, bands at 5 k-points, spin-polarised): 52 s on 16 vCPUs (Intel Xeon)."]}}